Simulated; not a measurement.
{"formula": "BiRhS2", "space_group": "P3m1", "property": "Bader charges", "method": {"name": "r²SCAN+rVV10, with Bader's analysis of the density", "program": "our DFT code", "known_error": "In our tests on over 100 crystals, our DFT code's and VASP's mean charges of an element differed by 0.01 e in the median, and by about 0.3 e at most, in perchlorates, where our DFT code's match a calculation with all the electrons."}, "notes": ["A Bader charge is not an oxidation state: in a salt it's usually smaller, and in an alloy it also counts how the atoms share the space.", "Our own script averages the atoms' charges, and gives any maximum of the density on a bond between two like atoms of a non-metal or metalloid to those atoms.", "Electrons between the atoms, as in an electride, count as an atom's unless the density has a maximum there.", "The values leave out spin–orbit coupling."], "structure": {"cell": {"a": 3.509, "c": 7.839}, "sites": [["Bi", "1a", 0, 0, 0], ["Rh", "1b", "1/3", "2/3", 0.4896], ["S", "1a", 0, 0, 0.3393], ["S", "1c", "2/3", "1/3", 0.65]], "relaxed_in": "r²SCAN+rVV10", "starting_structure": "a calculated one from the Alexandria database"}, "values": {"mean_charges_e": {"Bi": 0.47, "Rh": 0.62, "S": -0.54}, "mean_basin_volumes_Å3": {"Bi": 29.9, "Rh": 13.7, "S": 20.0}}, "ground_state": {"method": "r²SCAN+rVV10", "program": "our DFT code", "energy_above_hull_meV_per_atom": 83, "magnetic_order": "none"}, "run_times": {"this_property": ["Our DFT code, r²SCAN+rVV10 single point with Bader charges (4 atoms, 3,087 k-points): 42 s on 4 vCPUs (Intel Xeon)."]}}